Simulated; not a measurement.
{"material": "Mg on CdS(000-1)", "family": "semiconductors under one contact", "design": {"semiconductor": "CdS", "face": "(000-1)", "contact": "Mg"}, "name": "Mg on CdS(000-1)", "semiconductor": "CdS", "semiconductor_face": "(000-1)", "contact": "Mg", "contact_structure": "hcp", "contact_space_group": "P6_3/mmc", "spin": "none, so any magnetic order is left out", "terminating_element": null, "segregated_element": null, "method": "Periodic cells of alternating semiconductor and contact, each with two interfaces and its own orientation of the contact, which takes the strain. The learned potential PET-MAD chose each cell's endings and arrangement. Our DFT code then relaxed all but the semiconductor's middle in r²SCAN (PAW, 480 eV). A barrier joins r²SCAN's Fermi level to the bulk's HSE06 band edges through the electrostatic potential in that middle, with spin–orbit coupling in the valence edge. It is the named face's, and the interface energy is the mean of that face's and the opposite one's. The interface energy is against the bulk semiconductor and the strained contact, whose strain energy is the learned potential's, at the chemical potentials given, which are in the middle of any range that is left free, and against the pure element for any added atoms. That with no reservoir has each cell at the potentials that favour it least, of those that the two crystals allow. A relaxation has settled once its forces are under 0.12 eV/Å and the next step promises under 0.03 eV, or once they are under 0.35 eV/Å and two steps have gained under 0.03 eV.", "check_against_measurements": {"summary": "The calculated electron barriers were compared with 84 published values, for cleanly laid metals and a few silicides on 16 semiconductors, and their difference between two semiconductors under one contact was 0.42 eV off (root mean square), or 0.38 eV without two partly finished cases. Diamond, SiC, GaN and ZnO were then set aside, as their barriers had been 0.6 to 1.2 eV off in separate checks of changing the contact, and on the other eleven it was 0.30 eV off, against 0.58 eV for predicting none, with barriers that were 0.16 eV too low on average, and nearly 0.4 eV on ZnS, ZnTe and CdTe. The difference between two contacts on one III–V crystal was worse than predicting none, and so was that between two nitrides or other such compounds on Si or Ge. On Ge, counting a later comparison, six of the seven contacts that were calculated under 0.35 eV measure 0.49 to 0.60. The ordered alloys, InAs, GaSb, AlSb, AlP, BP, BAs, BeTe, CdSe, the polar faces of CdS, compound contacts on any of these but Si and Ge, hole barriers, interface energies and the effect of changing the face are unchecked.", "properties": {"electron barrier": {"bar": "missed, with an error in a change of 0.42 eV, against a bar of 0.40 and 1.50 for predicting no change, once two partly finished cases are counted", "least_change_taken_as_resolved": "0.45 eV"}}, "failed": {"a barrier's change between two contacts on one III–V crystal": "an error in a change of 0.22 eV, against a bar of 0.40 and 0.17 for predicting no change", "a barrier's change between two nitrides or other such compounds on Si or Ge": "an error in a change of 0.36 eV, against a bar of 0.40 and 0.26 for predicting no change"}}, "notes": ["on this polar face the barrier is rough, as the potential's slope in the semiconductor's middle is followed in a straight line to the face", "every interface is clean and at 0 K; the search lets the outer 3 to 4 Å of each crystal mix, which for a reactive metal can take up most or all of the contact, as that may be only 11 Å thick", "the search is short and can miss the lowest arrangement, and the barriers have no image lowering or band bending", "the k-mesh is shifted to leave out the zone's centre, so states at a band's very edge aren't sampled; a negative barrier means that the Fermi level lies in the band, and its size is rough", "VASP supplied the band edges' small steps from the k-mesh to the true extrema, and the spin–orbit shift", "the search could add or remove outer atoms, so the element that meets the contact needn't be the one that usually ends this face"], "caution": "Some of these results are doubtful; see the notes after them.", "electron_barrier_eV": 0.01, "hole_barrier_eV": 2.15, "hse06_band_gap_eV": 2.16, "interface_energy_J_per_m2": -1.49, "interface_energy_with_no_reservoir_J_per_m2": -0.72, "values_are": "means over the cells", "cells_without_a_result": 0, "barrier_standard_error_eV": 0.1, "barrier_standard_error_is": "from the 0.14 eV by which such a contact's cells usually scatter", "chemical_potentials_against_the_elements_eV": {"Cd": -0.81, "S": -0.81, "Mg": 0.0}, "cells": [{"contact_face": "(0001)", "contact_strains_percent": [-0.9, -0.9], "area_angstrom2": 60.2, "formula": "Cd28Mg36S36", "electron_barrier_eV": -0.01, "hole_barrier_eV": 2.17, "interface_energy_J_per_m2": -1.63, "rough_electron_barrier_at_the_opposite_face_eV": -0.14, "k_mesh": [4, 4, 1], "largest_force_eV_per_angstrom": 0.062, "relaxation_settled": true, "thickest_mixed_layer_angstrom": 4.2, "contact_atoms": 36, "contact_atoms_over_3.6_angstrom_from_the_semiconductors": 15, "structure_from_the_learned_potential": {"lattice_angstrom": [[8.341, 0.0, 0.0], [4.17, 7.223, 0.0], [-0.623, 1.447, 41.623]], "species": ["Mg", "Mg", "Mg", "Mg", "Mg", "Mg", "Mg", "S", "S", "Mg", "Mg", "Mg", "Mg", "S", "S", "S", "S", "Cd", "Cd", "Cd", "Cd", "S", "S", "S", "S", "Cd", "Cd", "Cd", "Cd", "S", "S", "S", "S", "Cd", "Cd", "Cd", "Cd", "S", "S", "S", "S", "Cd", "Cd", "Cd", "Cd", "S", "S", "S", "S", "Cd", "Cd", "Cd", "Cd", "S", "S", "S", "S", "Cd", "Cd", "Cd", "Cd", "S", "S", "S", "S", "Cd", "Cd", "Cd", "Cd", "Mg", "S", "Mg", "S", "Mg", "Mg", "Mg", "Mg", "Mg", "S", "S", "S", "S", "Mg", "Mg", "Mg", "Mg", "Mg", "Mg", "Mg", "Mg", "Mg", "Mg", "Mg", "Mg", "Mg", "Mg", "Mg", "Mg", "Mg", "Mg"], "cartesian_positions_angstrom": [[7.048, 1.578, -15.848], [5.5, 6.679, -15.861], [7.885, 4.746, -15.818], [1.891, 2.505, -15.781], [10.774, 5.765, -15.872], [4.727, 3.569, -15.691], [4.215, 0.535, -15.478], [8.352, 2.89, -14.298], [4.219, 5.449, -14.079], [6.035, 5.978, -12.162], [8.352, 2.556, -11.913], [4.179, 2.354, -12.238], [10.676, 5.991, -12.166], [8.353, 7.101, -11.704], [2.197, 3.626, -11.414], [6.166, 3.615, -11.407], [8.356, 0.168, -11.283], [8.344, 7.176, -9.044], [6.226, 3.616, -8.81], [8.346, 0.079, -8.709], [2.124, 3.619, -8.812], [8.345, 4.814, -8.102], [2.168, 1.201, -8.075], [6.181, 1.199, -8.073], [4.175, 4.866, -8.041], [6.256, 1.204, -5.5], [8.341, 4.816, -5.5], [2.085, 1.204, -5.5], [4.17, 4.816, -5.5], [0.0, 0.0, -4.666], [10.426, 3.612, -4.666], [8.341, 7.223, -4.666], [6.256, 3.612, -4.666], [0.0, 0.0, -2.112], [10.426, 3.612, -2.112], [8.341, 7.223, -2.112], [6.256, 3.612, -2.112], [6.256, 1.204, -1.277], [8.341, 4.816, -1.277], [2.085, 1.204, -1.277], [4.17, 4.816, -1.277], [6.256, 1.204, 1.277], [8.341, 4.816, 1.277], [2.085, 1.204, 1.277], [4.17, 4.816, 1.277], [0.0, 0.0, 2.112], [10.426, 3.612, 2.112], [8.341, 7.223, 2.112], [6.256, 3.612, 2.112], [0.0, 0.0, 4.666], [10.426, 3.612, 4.666], [8.341, 7.223, 4.666], [6.256, 3.612, 4.666], [6.256, 1.204, 5.5], [8.341, 4.816, 5.5], [2.085, 1.204, 5.5], [4.17, 4.816, 5.5], [6.289, 1.214, 8.008], [8.316, 4.782, 8.015], [2.126, 1.204, 8.051], [4.0, 4.882, 8.052], [6.127, 3.662, 8.739], [8.407, 7.191, 8.902], [0.044, 0.05, 8.98], [10.362, 3.565, 9.008], [9.692, 6.455, 10.965], [6.693, 3.197, 11.132], [8.12, 0.806, 11.46], [9.51, 3.501, 11.53], [3.278, 5.255, 12.731], [5.506, 4.365, 13.163], [7.844, 5.214, 13.242], [3.9, 0.418, 13.279], [1.711, 1.563, 13.618], [6.365, 0.634, 13.677], [10.485, 5.134, 15.379], [5.697, 3.837, 15.524], [3.855, 0.3, 15.755], [8.01, 5.017, 15.907], [6.022, 1.439, 16.007], [1.725, 1.278, 16.286], [3.929, 4.693, 16.986], [5.192, 6.674, 17.96], [2.437, 2.913, 18.08], [6.928, 1.625, 18.261], [7.948, 4.611, 18.379], [4.18, 5.061, 20.601], [7.066, 6.218, 20.616], [3.677, 1.961, 20.652], [5.923, -0.167, 20.506], [6.553, 3.11, 20.75], [0.561, 0.998, 20.564], [9.615, 4.007, 20.717], [3.028, 3.693, 23.292], [5.949, 4.818, 23.302], [2.414, 0.652, 23.211], [8.963, 5.743, 23.23], [5.359, 1.641, 23.244], [11.911, 6.8, 23.159], [8.33, 2.657, 23.276]]}, "structure_relaxed_in_r2scan": {"lattice_angstrom": [[8.341, 0.0, 0.0], [4.17, 7.223, 0.0], [-0.627, 1.439, 41.606]], "species": ["Mg", "Mg", "Mg", "Mg", "Mg", "Mg", "Mg", "S", "S", "Mg", "Mg", "Mg", "Mg", "S", "S", "S", "S", "Cd", "Cd", "Cd", "Cd", "S", "S", "S", "S", "Cd", "Cd", "Cd", "Cd", "S", "S", "S", "S", "Cd", "Cd", "Cd", "Cd", "S", "S", "S", "S", "Cd", "Cd", "Cd", "Cd", "S", "S", "S", "S", "Cd", "Cd", "Cd", "Cd", "S", "S", "S", "S", "Cd", "Cd", "Cd", "Cd", "S", "S", "S", "S", "Cd", "Cd", "Cd", "Cd", "Mg", "S", "Mg", "S", "Mg", "Mg", "Mg", "Mg", "Mg", "S", "S", "S", "S", "Mg", "Mg", "Mg", "Mg", "Mg", "Mg", "Mg", "Mg", "Mg", "Mg", "Mg", "Mg", "Mg", "Mg", "Mg", "Mg", "Mg", "Mg"], "cartesian_positions_angstrom": [[7.003, 1.571, -15.832], [5.488, 6.658, -15.84], [7.863, 4.682, -15.732], [1.911, 2.504, -15.8], [10.719, 5.761, -15.847], [4.745, 3.567, -15.657], [4.202, 0.489, -15.376], [8.412, 2.758, -14.278], [4.166, 5.447, -14.07], [6.051, 6.012, -12.222], [8.361, 2.548, -11.895], [4.176, 2.368, -12.288], [10.647, 6.015, -12.213], [8.347, 7.13, -11.666], [2.193, 3.649, -11.416], [6.178, 3.64, -11.439], [8.353, 0.157, -11.294], [8.349, 7.187, -9.055], [6.232, 3.627, -8.869], [8.35, 0.076, -8.755], [2.133, 3.631, -8.854], [8.348, 4.814, -8.08], [2.163, 1.213, -8.056], [6.194, 1.213, -8.059], [4.184, 4.866, -8.027], [6.256, 1.204, -5.5], [8.341, 4.816, -5.5], [2.085, 1.204, -5.5], [4.17, 4.816, -5.5], [0.0, 0.0, -4.666], [10.426, 3.612, -4.666], [8.341, 7.223, -4.666], [6.256, 3.612, -4.666], [0.0, 0.0, -2.112], [10.426, 3.612, -2.112], [8.341, 7.223, -2.112], [6.256, 3.612, -2.112], [6.256, 1.204, -1.277], [8.341, 4.816, -1.277], [2.085, 1.204, -1.277], [4.17, 4.816, -1.277], [6.256, 1.204, 1.277], [8.341, 4.816, 1.277], [2.085, 1.204, 1.277], [4.17, 4.816, 1.277], [0.0, 0.0, 2.112], [10.426, 3.612, 2.112], [8.341, 7.223, 2.112], [6.256, 3.612, 2.112], [0.0, 0.0, 4.666], [10.426, 3.612, 4.666], [8.341, 7.223, 4.666], [6.256, 3.612, 4.666], [6.256, 1.204, 5.5], [8.341, 4.816, 5.5], [2.085, 1.204, 5.5], [4.17, 4.816, 5.5], [6.287, 1.252, 8.019], [8.317, 4.779, 8.037], [2.111, 1.212, 8.066], [4.049, 4.872, 8.084], [6.162, 3.672, 8.829], [8.397, 7.202, 8.844], [0.027, 0.06, 8.978], [10.372, 3.579, 9.009], [9.697, 6.583, 10.96], [6.52, 2.871, 11.234], [8.187, 0.684, 11.532], [9.47, 3.619, 11.545], [3.389, 5.309, 12.774], [5.554, 4.284, 13.237], [7.798, 5.306, 13.249], [3.768, 0.522, 13.283], [1.551, 1.467, 13.716], [6.229, 0.742, 13.575], [10.524, 5.283, 15.374], [5.727, 3.783, 15.611], [3.794, 0.336, 15.758], [8.038, 5.058, 15.841], [6.03, 1.356, 16.007], [1.599, 1.231, 16.348], [3.886, 4.638, 16.976], [5.347, 6.45, 18.063], [2.347, 2.948, 18.12], [7.488, 1.666, 18.001], [8.02, 4.732, 18.343], [4.165, 5.014, 20.639], [7.076, 6.166, 20.675], [3.607, 1.942, 20.712], [5.944, -0.122, 20.472], [6.549, 3.046, 20.584], [0.608, 0.958, 20.585], [9.575, 4.017, 20.752], [3.011, 3.698, 23.318], [5.935, 4.817, 23.337], [2.404, 0.634, 23.281], [8.962, 5.77, 23.265], [5.367, 1.655, 23.218], [11.905, 6.799, 23.154], [8.3, 2.663, 23.266]]}}, {"contact_face": "(0001)", "contact_strains_percent": [0.1, 0.1], "area_angstrom2": 105.4, "formula": "Cd48Mg66S59", "electron_barrier_eV": 0.03, "hole_barrier_eV": 2.13, "interface_energy_J_per_m2": -1.34, "rough_electron_barrier_at_the_opposite_face_eV": -0.54, "depth_of_the_deepest_atom_whose_bonding_differs_from_the_bulks_angstrom": 3.9, "k_mesh": [4, 4, 1], "largest_force_eV_per_angstrom": 0.078, "relaxation_settled": true, "thickest_mixed_layer_angstrom": 4.1, "contact_atoms": 66, "contact_atoms_over_3.6_angstrom_from_the_semiconductors": 27, "structure_from_the_learned_potential": {"lattice_angstrom": [[8.341, 7.223, 0.0], [-10.426, 3.612, 0.0], [0.616, -0.429, 39.797]], "species": ["Mg", "Mg", "Mg", "Mg", "Mg", "Mg", "Mg", "Mg", "Mg", "Mg", "S", "Mg", "S", "S", "Mg", "Mg", "Mg", "Mg", "Mg", "Mg", "S", "S", "S", "S", "S", "Mg", "S", "Cd", "Cd", "Cd", "Cd", "Cd", "Cd", "S", "S", "S", "S", "S", "S", "S", "Cd", "Cd", "Cd", "Cd", "Cd", "Cd", "Cd", "Cd", "S", "S", "S", "S", "S", "S", "S", "Cd", "Cd", "Cd", "Cd", "Cd", "Cd", "Cd", "S", "S", "S", "S", "S", "S", "S", "Cd", "Cd", "Cd", "Cd", "Cd", "Cd", "Cd", "S", "S", "S", "S", "S", "S", "S", "Cd", "Cd", "Cd", "Cd", "Cd", "Cd", "Cd", "S", "S", "S", "S", "S", "S", "S", "Cd", "Cd", "Cd", "Cd", "Cd", "Cd", "Cd", "S", "S", "S", "S", "S", "S", "S", "Mg", "Mg", "Mg", "Cd", "Mg", "Cd", "Cd", "S", "S", "Cd", "Cd", "Cd", "Mg", "Mg", "Mg", "Mg", "Mg", "Mg", "Mg", "Mg", "S", "S", "S", "S", "S", "S", "Mg", "Mg", "Mg", "Mg", "Mg", "Mg", "Mg", "Mg", "Mg", "Mg", "Mg", "Mg", "Mg", "Mg", "Mg", "Mg", "Mg", "Mg", "Mg", "Mg", "Mg", "Mg", "Mg", "Mg", "Mg", "Mg", "Mg", "Mg", "Mg", "Mg", "Mg", "Mg", "Mg", "Mg", "Mg", "Mg"], "cartesian_positions_angstrom": [[-2.392, 9.05, -15.335], [4.87, 5.036, -15.276], [0.672, 9.756, -15.189], [-4.474, 3.193, -15.102], [1.607, 4.393, -14.92], [-3.588, 6.294, -14.903], [-6.565, 5.69, -14.93], [6.181, 8.067, -15.122], [2.728, 7.445, -14.96], [-0.349, 6.838, -14.828], [0.009, 2.329, -14.696], [-1.68, 4.046, -14.292], [4.617, 6.77, -13.338], [-7.434, 4.074, -13.218], [1.006, 1.676, -12.514], [4.163, 4.348, -12.498], [1.568, 9.05, -12.401], [-2.368, 8.489, -12.264], [-4.066, 4.589, -12.168], [0.185, 5.329, -12.097], [-1.737, 3.78, -11.606], [7.78, 7.29, -11.454], [1.996, 3.784, -11.485], [-4.236, 7.002, -11.461], [-0.175, 7.633, -11.364], [-2.712, 1.375, -11.761], [-4.876, 2.502, -11.058], [-10.377, 3.634, -8.953], [2.079, 3.551, -8.919], [-6.066, 3.512, -8.876], [-2.047, 3.708, -8.98], [-4.174, 7.244, -8.908], [-0.112, 7.233, -8.824], [-2.044, 1.292, -8.123], [-8.222, 4.74, -8.172], [4.152, 4.796, -8.095], [0.038, 4.825, -8.088], [-2.152, 8.49, -8.059], [-4.102, 4.855, -8.068], [1.995, 8.38, -8.012], [4.17, 7.264, -8.285], [-8.341, 4.816, -5.5], [4.17, 4.816, -5.5], [-4.17, 4.816, -5.5], [-2.085, 8.427, -5.5], [-2.085, 1.204, -5.5], [0.0, 4.816, -5.5], [2.085, 8.427, -5.5], [-6.256, 3.612, -4.666], [-4.17, 7.223, -4.666], [-2.085, 3.612, -4.666], [0.0, 7.223, -4.666], [0.0, 0.0, -4.666], [2.085, 3.612, -4.666], [4.17, 7.223, -4.666], [-6.256, 3.612, -2.112], [-4.17, 7.223, -2.112], [-2.085, 3.612, -2.112], [0.0, 7.223, -2.112], [0.0, 0.0, -2.112], [2.085, 3.612, -2.112], [4.17, 7.223, -2.112], [-8.341, 4.816, -1.277], [4.17, 4.816, -1.277], [-4.17, 4.816, -1.277], [-2.085, 8.427, -1.277], [-2.085, 1.204, -1.277], [0.0, 4.816, -1.277], [2.085, 8.427, -1.277], [-8.341, 4.816, 1.277], [4.17, 4.816, 1.277], [-4.17, 4.816, 1.277], [-2.085, 8.427, 1.277], [-2.085, 1.204, 1.277], [0.0, 4.816, 1.277], [2.085, 8.427, 1.277], [-6.256, 3.612, 2.112], [-4.17, 7.223, 2.112], [-2.085, 3.612, 2.112], [0.0, 7.223, 2.112], [0.0, 0.0, 2.112], [2.085, 3.612, 2.112], [4.17, 7.223, 2.112], [-6.256, 3.612, 4.666], [-4.17, 7.223, 4.666], [-2.085, 3.612, 4.666], [0.0, 7.223, 4.666], [0.0, 0.0, 4.666], [2.085, 3.612, 4.666], [4.17, 7.223, 4.666], [-8.341, 4.816, 5.5], [4.17, 4.816, 5.5], [-4.17, 4.816, 5.5], [-2.085, 8.427, 5.5], [-2.085, 1.204, 5.5], [0.0, 4.816, 5.5], [2.085, 8.427, 5.5], [-2.128, 8.501, 7.995], [4.19, 4.819, 8.009], [-4.057, 4.758, 8.032], [-2.03, 1.257, 8.029], [2.041, 8.429, 8.034], [-8.354, 4.785, 8.038], [-0.111, 4.804, 8.052], [2.068, 3.632, 8.788], [4.172, 7.247, 8.815], [-0.067, 7.241, 8.838], [-6.219, 3.628, 8.878], [-4.172, 7.207, 8.884], [-10.421, 3.626, 8.959], [-2.08, 3.558, 9.121], [2.361, 3.684, 11.146], [-5.849, 4.047, 11.228], [4.275, 7.429, 11.208], [-0.884, 7.459, 11.254], [-4.003, 7.469, 11.291], [-2.332, 10.27, 11.5], [-2.282, 2.708, 11.73], [4.264, 5.013, 12.061], [-8.062, 4.974, 12.13], [-0.281, 4.86, 12.116], [1.549, 8.512, 12.279], [-3.785, 5.154, 12.94], [0.892, 2.616, 13.567], [-4.45, 2.383, 13.609], [2.187, 5.847, 13.587], [6.29, 7.352, 13.712], [-1.602, 7.938, 13.911], [-6.926, 3.913, 14.099], [-5.453, 7.236, 14.115], [-1.801, 4.072, 14.551], [3.862, 7.375, 14.843], [-3.732, 8.861, 15.089], [2.539, 3.825, 15.114], [-0.138, 6.101, 15.126], [-0.727, 1.742, 15.211], [-0.377, 9.781, 15.228], [-4.455, 4.509, 16.14], [-2.296, 10.458, 16.755], [3.024, 8.718, 16.877], [1.807, 5.593, 16.925], [-0.134, 7.992, 16.998], [4.973, 6.264, 16.946], [0.836, 2.655, 17.156], [-3.493, 7.314, 17.101], [-2.368, 2.312, 17.167], [-6.498, 6.612, 17.108], [-7.432, 3.765, 17.142], [-1.337, 5.177, 17.288], [-4.771, 6.214, 19.62], [-0.54, 9.869, 19.54], [-3.669, 9.284, 19.463], [3.616, 5.017, 19.453], [0.485, 4.484, 19.649], [-7.903, 5.63, 19.638], [-0.554, 1.438, 19.622], [4.721, 8.063, 19.498], [1.621, 7.472, 19.424], [-1.579, 6.945, 19.606], [-2.628, 3.938, 19.773], [-5.667, 3.252, 19.516], [-6.532, 6.878, 22.184], [-2.265, 10.379, 22.034], [5.029, 6.291, 22.048], [1.936, 5.659, 22.216], [-1.197, 5.064, 22.413], [0.801, 2.563, 22.433], [-2.262, 2.058, 22.174], [3.02, 8.704, 22.096], [-0.054, 8.039, 22.074], [-3.324, 7.422, 22.076], [-4.4, 4.51, 22.249], [-7.459, 3.851, 22.114]]}, "structure_relaxed_in_r2scan": {"lattice_angstrom": [[8.341, 7.223, 0.0], [-10.426, 3.612, 0.0], [0.599, -0.446, 39.822]], "species": ["Mg", "Mg", "Mg", "Mg", "Mg", "Mg", "Mg", "Mg", "Mg", "Mg", "S", "Mg", "S", "S", "Mg", "Mg", "Mg", "Mg", "Mg", "Mg", "S", "S", "S", "S", "S", "Mg", "S", "Cd", "Cd", "Cd", "Cd", "Cd", "Cd", "S", "S", "S", "S", "S", "S", "S", "Cd", "Cd", "Cd", "Cd", "Cd", "Cd", "Cd", "Cd", "S", "S", "S", "S", "S", "S", "S", "Cd", "Cd", "Cd", "Cd", "Cd", "Cd", "Cd", "S", "S", "S", "S", "S", "S", "S", "Cd", "Cd", "Cd", "Cd", "Cd", "Cd", "Cd", "S", "S", "S", "S", "S", "S", "S", "Cd", "Cd", "Cd", "Cd", "Cd", "Cd", "Cd", "S", "S", "S", "S", "S", "S", "S", "Cd", "Cd", "Cd", "Cd", "Cd", "Cd", "Cd", "S", "S", "S", "S", "S", "S", "S", "Mg", "Mg", "Mg", "Cd", "Mg", "Cd", "Cd", "S", "S", "Cd", "Cd", "Cd", "Mg", "Mg", "Mg", "Mg", "Mg", "Mg", "Mg", "Mg", "S", "S", "S", "S", "S", "S", "Mg", "Mg", "Mg", "Mg", "Mg", "Mg", "Mg", "Mg", "Mg", "Mg", "Mg", "Mg", "Mg", "Mg", "Mg", "Mg", "Mg", "Mg", "Mg", "Mg", "Mg", "Mg", "Mg", "Mg", "Mg", "Mg", "Mg", "Mg", "Mg", "Mg", "Mg", "Mg", "Mg", "Mg", "Mg", "Mg"], "cartesian_positions_angstrom": [[-2.406, 9.027, -15.353], [4.906, 5.041, -15.28], [0.644, 9.764, -15.184], [-4.51, 3.191, -15.093], [1.599, 4.374, -14.971], [-3.584, 6.268, -14.937], [-6.592, 5.66, -14.945], [6.186, 8.078, -15.13], [2.751, 7.44, -14.987], [-0.356, 6.808, -14.9], [0.054, 2.302, -14.652], [-1.685, 4.001, -14.392], [4.605, 6.779, -13.323], [-7.446, 4.072, -13.191], [0.997, 1.667, -12.474], [4.15, 4.33, -12.513], [1.585, 9.032, -12.433], [-2.382, 8.503, -12.303], [-4.034, 4.589, -12.195], [0.156, 5.311, -12.153], [-1.732, 3.772, -11.551], [7.751, 7.288, -11.439], [1.985, 3.789, -11.479], [-4.242, 7.006, -11.46], [-0.181, 7.625, -11.388], [-2.713, 1.409, -11.819], [-4.881, 2.506, -11.062], [-10.385, 3.64, -8.968], [2.069, 3.563, -8.932], [-6.067, 3.523, -8.914], [-2.041, 3.704, -8.969], [-4.171, 7.246, -8.927], [-0.111, 7.239, -8.864], [-2.048, 1.285, -8.088], [-8.223, 4.742, -8.166], [4.151, 4.801, -8.084], [0.038, 4.838, -8.058], [-2.149, 8.493, -8.043], [-4.103, 4.857, -8.047], [1.993, 8.39, -8.004], [4.164, 7.27, -8.354], [-8.341, 4.816, -5.5], [4.17, 4.816, -5.5], [-4.17, 4.816, -5.5], [-2.085, 8.427, -5.5], [-2.085, 1.204, -5.5], [0.0, 4.816, -5.5], [2.085, 8.427, -5.5], [-6.256, 3.612, -4.666], [-4.17, 7.223, -4.666], [-2.085, 3.612, -4.666], [0.0, 7.223, -4.666], [0.0, 0.0, -4.666], [2.085, 3.612, -4.666], [4.17, 7.223, -4.666], [-6.256, 3.612, -2.112], [-4.17, 7.223, -2.112], [-2.085, 3.612, -2.112], [0.0, 7.223, -2.112], [0.0, 0.0, -2.112], [2.085, 3.612, -2.112], [4.17, 7.223, -2.112], [-8.341, 4.816, -1.277], [4.17, 4.816, -1.277], [-4.17, 4.816, -1.277], [-2.085, 8.427, -1.277], [-2.085, 1.204, -1.277], [0.0, 4.816, -1.277], [2.085, 8.427, -1.277], [-8.341, 4.816, 1.277], [4.17, 4.816, 1.277], [-4.17, 4.816, 1.277], [-2.085, 8.427, 1.277], [-2.085, 1.204, 1.277], [0.0, 4.816, 1.277], [2.085, 8.427, 1.277], [-6.256, 3.612, 2.112], [-4.17, 7.223, 2.112], [-2.085, 3.612, 2.112], [0.0, 7.223, 2.112], [0.0, 0.0, 2.112], [2.085, 3.612, 2.112], [4.17, 7.223, 2.112], [-6.256, 3.612, 4.666], [-4.17, 7.223, 4.666], [-2.085, 3.612, 4.666], [0.0, 7.223, 4.666], [0.0, 0.0, 4.666], [2.085, 3.612, 4.666], [4.17, 7.223, 4.666], [-8.341, 4.816, 5.5], [4.17, 4.816, 5.5], [-4.17, 4.816, 5.5], [-2.085, 8.427, 5.5], [-2.085, 1.204, 5.5], [0.0, 4.816, 5.5], [2.085, 8.427, 5.5], [-2.106, 8.504, 8.009], [4.197, 4.833, 8.025], [-4.056, 4.76, 8.056], [-2.025, 1.253, 8.042], [2.06, 8.428, 8.052], [-8.348, 4.795, 8.061], [-0.096, 4.808, 8.072], [2.083, 3.639, 8.796], [4.189, 7.248, 8.829], [-0.051, 7.245, 8.836], [-6.217, 3.63, 8.869], [-4.161, 7.213, 8.849], [-10.415, 3.626, 8.948], [-2.068, 3.557, 9.099], [2.39, 3.694, 11.165], [-5.873, 3.996, 11.235], [4.215, 7.416, 11.24], [-0.933, 7.478, 11.255], [-4.001, 7.403, 11.267], [-2.288, 10.299, 11.524], [-2.335, 2.724, 11.733], [4.322, 4.99, 12.057], [-8.076, 4.979, 12.096], [-0.279, 4.868, 12.099], [1.482, 8.502, 12.26], [-3.865, 5.098, 12.964], [0.846, 2.599, 13.519], [-4.495, 2.316, 13.611], [2.232, 5.865, 13.574], [6.319, 7.305, 13.681], [-1.533, 8.023, 13.897], [-6.922, 3.99, 14.103], [-5.454, 7.211, 14.151], [-1.81, 4.083, 14.585], [3.895, 7.363, 14.872], [-3.681, 8.808, 15.043], [2.522, 3.828, 15.053], [-0.184, 6.13, 15.091], [-0.753, 1.755, 15.199], [-0.384, 9.849, 15.249], [-4.452, 4.517, 16.171], [-2.296, 10.459, 16.854], [3.026, 8.685, 16.939], [1.822, 5.564, 16.959], [-0.111, 8.009, 16.983], [4.983, 6.255, 16.982], [0.83, 2.652, 17.163], [-3.473, 7.358, 17.133], [-2.348, 2.28, 17.208], [-6.518, 6.66, 17.123], [-7.416, 3.772, 17.164], [-1.318, 5.168, 17.298], [-4.76, 6.198, 19.626], [-0.538, 9.87, 19.562], [-3.663, 9.294, 19.496], [3.622, 5.019, 19.5], [0.489, 4.461, 19.661], [-7.902, 5.642, 19.642], [-0.543, 1.457, 19.674], [4.702, 8.079, 19.533], [1.612, 7.484, 19.47], [-1.561, 6.947, 19.616], [-2.635, 3.955, 19.778], [-5.667, 3.259, 19.556], [-6.505, 6.86, 22.18], [-2.284, 10.374, 22.059], [5.021, 6.289, 22.043], [1.929, 5.641, 22.189], [-1.194, 5.058, 22.376], [0.795, 2.571, 22.426], [-2.285, 2.063, 22.205], [2.992, 8.701, 22.105], [-0.063, 8.038, 22.083], [-3.331, 7.407, 22.063], [-4.42, 4.496, 22.249], [-7.442, 3.84, 22.113]]}}], "notes_on_the_results": {"notes": ["in cells 1 and 2 the two interfaces together are rich in the semiconductor's anions, as the search could choose among a face's endings and add atoms; a real contact with fewer to draw on could have another barrier", "at electron barriers under 0.18 eV the Fermi level is inside r²SCAN's own conduction band, whose electrons may hold the barrier up", "in all of its cells the two crystals have mixed, so the interface isn't abrupt: the barrier there is that of the mixed layer found, and not of the contact's own crystal and face, and the interface energy includes the heat of that reaction, as far as this thin cell and short search let it go", "the search could add or remove atoms at the chemical potentials given, as if from a reservoir, and the interface energy includes what that gained; had the two crystals been their only source, with pure elements left over, the same cells would give −0.72 J/m², or less if those elements reacted in turn", "the calculated gap is 0.2 to 0.4 eV narrower than the measured one"]}, "run_times": ["structure search with the learned potential PET-MAD, 2 runs (100 to 173 atoms): 604 to 858 s each on 16 vCPUs (AMD EPYC).", "r²SCAN relaxation in our DFT code, 2 runs (100 to 173 atoms): 122 to 214 s each on 16 vCPUs (AMD EPYC, Intel Xeon).", "r²SCAN single point in our DFT code (100 atoms): 330 s on 16 vCPUs (AMD EPYC).", "r²SCAN single point in our DFT code (173 atoms): 334 s on 16 vCPUs (AMD EPYC)."]}